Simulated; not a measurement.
{"formula": "Mg2CdSeS2", "space_group": "Cmc2_1", "property": "point defect", "of": {"defect": "Se vacancy"}, "method": {"name": "HSE06 supercell at one k-point, with the atoms held where r²SCAN+rVV10 left them after a search in PBEsol, and corrected for its size", "program": "VASP 6.6.1, with our DFT code for the band gap and the permittivities, and pydefect 0.10.1 for the correction", "known_error": "Seven anion vacancies' levels were 0.5 eV from measured ones on average."}, "notes": ["Charges from +2 to −2 were calculated, in a supercell of 48 atoms whose images lie 9.7 Å apart. There, at one mean-value k-point, away from Γ, VASP relaxed 13 defect structures with PBEsol, and then, with r²SCAN+rVV10, the best at each charge that the defect held. A relaxation stops, often at its first step in the second functional, once it is predicted to gain under 4 meV more in the first or 8 meV in the second, and that gain is counted. One that runs out of steps may have up to 50 meV left. The size correction (after Kumagai and Oba) uses a static permittivity of 7.0 to 7.7 by axis.", "The remaining notes are on the crystal's structure and ground state.", "The gap in r²SCAN+rVV10 is typically 20 to 30% too narrow, by our tests."], "caution": "Some of these results are doubtful; see the notes after them.", "values": {"host_band_gap_eV": 3.44, "stable_charges": [2, 0], "transition_levels": [{"charges": "+2/0", "above_valence_band_eV": 1.8, "below_conduction_band_eV": 1.64}]}, "structure": {"cell": {"a": 12.379, "b": 7.112, "c": 6.644}, "sites": [["Mg", "8b", 0.1739, 0.1601, 0], ["Cd", "4a", 0, 0.3201, 0.4829], ["Se", "4a", 0, 0.3205, 0.8823], ["S", "8b", 0.1735, 0.1604, 0.3684]], "relaxed_in": "r²SCAN+rVV10", "starting_structure": "a calculated one from the Alexandria database"}, "ground_state": {"method": "r²SCAN+rVV10", "program": "our DFT code", "energy_above_hull_meV_per_atom": 59, "magnetic_order": "none"}, "notes_on_the_results": {"notes": ["VASP then ran HSE06 on five of the defect's structures and on the perfect cell, with the atoms held. Those are the states that were stable in r²SCAN or might become so, and the hybrid hasn't tested any other charge. The valence-band top is the perfect cell's highest level, moved by r²SCAN's step from its k-point to the true top, and the gap of 3.4 eV is HSE06's by our DFT code.", "As the Fermi level rises through the gap, the defect's charge goes from +2 to 0. (+2/0) lies 1.80 eV above the valence-band top and 1.64 eV below the conduction-band bottom. It takes more than one electron at once (negative U), and there the charge +1 lies 0.37 eV higher. No negative state was found to be stable in the gap (though the crossing (0/−1) lies only 0.24 eV inside the conduction band).", "Counting from the valence-band top, the study from r²SCAN+rVV10's energies, in the same gap, has (+2/0) at 1.63 eV.", "At a charge of +2, its 2 nearest Mg (at first 2.56 Å away) move about 0.6 Å outwards, and its 2 nearest Cd (at first 2.65 Å away) move about 0.65 Å outwards. At a charge of 0, its 2 nearest Mg (at first 2.56 Å away) move by under 0.05 Å on average, and its 2 nearest Cd (at first 2.65 Å away) move about 0.7 Å inwards.", "HSE06 often makes so wide a gap too narrow, by a few tenths of an eV or, in the widest, by over 2 eV, so levels may lie further from one edge or both than is given, and one just inside the true gap may be missed."]}, "run_times": {"this_property": ["Our DFT code, r²SCAN single point, 2 runs (12 atoms): 8 s (36 k-points) and 43 s (128 k-points) on 4 vCPUs.", "Our DFT code, r²SCAN single point with band energies, 3 runs (12 atoms): from 18 s (36 k-points, bands at 4 k-points) to 36 s (36 k-points, bands at 63 k-points) on 4 vCPUs (Intel Xeon), summing to 77 s.", "Our DFT code, HSE06 single point with band energies (12 atoms, 36 k-points, bands at 1 k-point): 70 s on 16 vCPUs (Intel Xeon).", "Our DFT code, r²SCAN DFPT Γ-point phonons, permittivity and Born charges with their ground state (12 atoms, 72 k-points, further k-points of its own for the field's response): 35 s on 16 vCPUs (AMD EPYC).", "pydefect, finite-size charge corrections, 18 runs: 2 to 4 s each on 4 vCPUs, summing to 45 s.", "Its runs, timed or not, include those on the perfect crystal, and the semilocal search for the defect's structures."]}}